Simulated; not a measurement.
{"formula": "InGaP2S8", "space_group": "P222", "property": "lattice thermal conductivity", "of": {"temperature_K": 300}, "method": {"name": "harmonic phonons by finite displacements in r²SCAN+rVV10", "program": "Our DFT code for the forces and phonopy 4.13 for the interpolation, with our own scripts for the force constants and sums", "known_error": "In our tests of r²SCAN, 11 of 136 crystals with a measured structure had an imaginary mode, and in 7 crystals whose lowest mode was at 20i to 73i cm⁻¹, VASP's lay within 9 cm⁻¹ of it."}, "notes": ["Wavevectors q are in the reciprocal axes of the conventional cell.", "The remaining notes are on the crystal's structure and ground state.", "The gap in r²SCAN+rVV10 is typically 20 to 30% too narrow, by our tests."], "caution": "Some of these results are doubtful; see the notes after them.", "values": {"conductivity_W_per_m_K": null}, "structure": {"cell": {"a": 5.743, "b": 6.104, "c": 9.228}, "sites": [["In", "1a", 0, 0, 0], ["Ga", "1g", 0, 0.5, 0.5], ["P", "1c", 0, 0.5, 0], ["P", "1h", 0.5, 0.5, 0.5], ["S", "4u", 0.2103, 0.2975, 0.1236], ["S", "4u", 0.278, 0.299, 0.6149]], "relaxed_in": "r²SCAN+rVV10", "starting_structure": "a calculated one, made by putting other elements into a structure from the Materials Project or the Crystallography Open Database and relaxing it with the learned potential PET-OMat"}, "ground_state": {"method": "r²SCAN+rVV10", "program": "our DFT code", "energy_above_hull_meV_per_atom": 80, "magnetic_order": "none"}, "notes_on_the_results": {"notes": ["No conductivity was calculated, since the Boltzmann equation needs every phonon to be real.", "There are imaginary modes at 1 of the 8 wavevectors that were calculated. The lowest calculated mode is 16i cm⁻¹ at q = (1/2, 0, 0). It has 59% of its kinetic energy on S and 31% on In. S moves furthest. So the crystal would probably distort at 0 K, unless zero-point motion prevents it. Heat can make such a structure stable, which harmonic phonons can't show."]}, "run_times": {"this_property": ["Our DFT code, r²SCAN+rVV10 single point (12 atoms, 64 k-points): 31 s on 4 vCPUs (Intel Xeon).", "Our DFT code, r²SCAN+rVV10 single point, 90 runs: from 7 s (12 atoms, 64 k-points) to 16 s (24 atoms, 32 k-points) on 16 vCPUs, summing to 18 min.", "Our DFT code, r²SCAN DFPT permittivity and Born charges with their ground state (12 atoms, 75 k-points, further k-points of its own for the field's response): 29 s on 4 vCPUs (Intel Xeon 6975P-C).", "phonopy, phonon spectrum and thermal properties from given force constants (12 atoms): 3 s on 4 vCPUs (AMD EPYC).", "phonopy, phonon density of states from given force constants (12 atoms): 2 s on 4 vCPUs (AMD EPYC).", "Together these used 4.8 vCPU-hours."]}}